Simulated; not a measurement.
{"formula": "V12NiSi3", "space_group": "Pmmm", "property": "magnetic ground state among collinear orders", "method": {"name": "r²SCAN", "program": "dft", "known_error": "On metals of V to Ni other than oxides and halides in our tests, it told rightly whether a magnet has a net moment or is an antiferromagnet in 82 of 96, made strong magnets' net moments 14% too large on average, and gave moments to 13 of 22 that have no magnetic order. Its competing phases and elements may have used any of our builds. Put on one zero, their energies agreed within 0.13 meV per atom in nine of ten, but about one magnetic run in fifty ended in another state."}, "notes": ["The moments are spins alone, and a site's is that within a sphere whose radius is about 0.4 of its atom's shortest bond.", "A label such as V1 counts that element's sites, in the structure's order.", "Plain r²SCAN's moments in the antiferromagnetic metals that we tested were about right where the measured ones are large, but 1 to 2 μB too high where those are about 2 μB or less. Plain r²SCAN also gives moments, small or large, to many metals that have no magnetic order."], "caution": "Some of these results are doubtful; see the notes after them.", "structure": {"cell": {"a": 4.65, "b": 4.676, "c": 9.344}, "sites": [["V", "2m", 0, 0.2527, 0], ["V", "2n", 0, 0.2453, 0.5], ["V", "2s", 0.5, 0, 0.1175], ["V", "2s", 0.5, 0, 0.3695], ["V", "4x", 0.2483, 0.5, 0.2496], ["Ni", "1f", 0.5, 0.5, 0], ["Si", "1h", 0.5, 0.5, 0.5], ["Si", "2q", 0, 0, 0.2507]], "relaxed_in": "r²SCAN", "starting_structure": "a calculated one from the Alexandria database"}, "values": {"magnetic_order": "antiferromagnetic", "kind_of_order_is_decided_in_this_method": false, "net_moment_μB_per_formula_unit": 0.0, "site_moments_μB": {"V1": [0.09, -0.09], "V3": [0.24, -0.24], "V4": [0.11, -0.11], "V5": [0.07, -0.07], "Ni": [0.15, -0.15]}, "list_of_orders": [{"order": "the ground state's order (spins opposed in none of the V3–V3 pairs at 2.20 Å and all at 7.15 Å)", "energy_meV_per_magnetic_atom": -1.9}, {"order": "parallel spins (0.1 μB on Ni)", "energy_meV_per_magnetic_atom": 0}, {"order": "spins opposed in all of the V3–V3 pairs at 2.20 Å and none at 7.15 Å (no moment on Ni)", "energy_meV_per_magnetic_atom": 2.1}, {"order": "no moments", "energy_meV_per_magnetic_atom": 3.2}]}, "ground_state": {"method": "r²SCAN", "program": "dft", "energy_above_hull_meV_per_atom": 8}, "notes_on_the_results": {"notes": ["By their coarse meshes of k-points, the list's energies can be several meV off.", "The magnetic order is undecided, since the lowest states are too close to rank with confidence. One of them has a net moment of 0.6 μB per formula unit, and the values are for another. Spins are parallel out to 7.10 Å, and opposed in all of the V3–V3 pairs at 7.15 Å and in none of the Ni–V3 pairs at 8.49 Å. The spins form (001) layers 1.1 to 7.1 Å apart, three up and three down. DFT often gives a metal weak moments that the real one lacks, so this one's may not be real.", "This is the lowest state found from 14 collinear starts. The list's distances and energies, per magnetic atom, are from rougher runs with fewer k-points, on the structure relaxed from parallel spins. With the full k-points, and relaxed only where that promised a gain, this state lies 1.9 meV per magnetic atom below parallel spins. Relaxing this order promised next to no gain, so its structure is the one to which the parallel start relaxed. The atoms that count as magnetic here are 1/6 of the V and all of the Ni."]}}